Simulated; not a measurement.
{"formula": "EuAgIn", "space_group": "Imm2", "property": "electric field gradients and quadrupole couplings", "method": {"name": "r²SCAN", "program": "dft", "known_error": "In our tests on 74 crystals, none a known magnet or with a U, 83 quadrupole couplings lay typically 10% from the measured ones, but small ones can be far off, and in four salts with nearly degenerate d orbitals Fe's Mössbauer splittings were mostly 1.6 to 3 times too large."}, "notes": ["The gradients are for atoms at rest. Vzz is the tensor's principal value of largest size. A coupling is the size of eQVzz/h, for the isotope's tabulated quadrupole moment Q (Stone, IAEA, INDC(NDS)-0833, 2021). A site's number counts its element's sites in the structure's order.", "Spin–orbit coupling is left out, which can move the gradients at and beside Eu and In. In our tests it moved some heavy elements' by next to nothing, and Bi's in Bi₂Se₃ by over half.", "We haven't compared a gradient at Eu with measurement, so the known error doesn't cover it.", "The gradients are those of the magnetic state, whose order, uneven filling of the orbitals or slight distortion can give a site a gradient or an asymmetry that the structure's symmetry forbids. Where it makes a site's atoms differ, the largest is given. An NQR line leaves out the hyperfine field of that order, which would split it.", "The remaining notes are on the crystal's structure and ground state.", "r²SCAN puts Eu's filled 4f levels too high, which narrows the gap of a compound of divalent Eu or closes it, and its volume can be 5% too small.", "r²SCAN can choose the wrong magnetic order in a metal."], "caution": "Some of these results are doubtful; see the notes after them.", "values": {"sites": {"Eu1": {"Vzz_1e21_V_per_m2": 2.52, "asymmetry": 0.51, "isotope": "151Eu", "quadrupole_coupling_size_MHz": 55.1, "highest_NQR_line_MHz": 15.8}, "Eu2": {"Vzz_1e21_V_per_m2": 4.54, "asymmetry": 0.98, "isotope": "151Eu", "quadrupole_coupling_size_MHz": 99.1, "highest_NQR_line_MHz": 26.3}, "Ag": {"Vzz_1e21_V_per_m2": 10.3, "asymmetry": 0.28}, "In": {"Vzz_1e21_V_per_m2": 2.37, "asymmetry": 0.13, "Vzz_axis": "at 70° to its shortest bond (to Ag)", "isotope": "115In", "quadrupole_coupling_size_MHz": 44.2, "highest_NQR_line_MHz": 7.36}}}, "structure": {"cell": {"a": 4.909, "b": 7.75, "c": 8.244}, "sites": [["Eu", "2a", 0, 0, 0], ["Eu", "2b", 0, 0.5, 0.0955], ["Ag", "4d", 0, 0.2006, 0.3822], ["In", "4d", 0, 0.3072, 0.7116]], "relaxed_in": "r²SCAN", "starting_structure": "a calculated one from the Open Quantum Materials Database"}, "ground_state": {"method": "r²SCAN", "program": "dft", "energy_above_hull_meV_per_atom": 0, "magnetic_order": "antiferromagnetic"}, "notes_on_the_results": {"notes": ["Among the atoms of In, Vzz lies along 2 different directions.", "By Löwdin's projections, In's p orbital along the axis of Vzz holds 0.81 electrons, and the two across it 0.85 each on average. These counts move charge from anions to cations, so they compare only between sites with like neighbours, and to about 0.03 electron. In our tests an imbalance of under 0.2 electron followed the gradient poorly.", "At Eu1, Eu2 and Ag, a coarser mesh of k-points may change the gradient by up to a quarter, or by 0.04 × 10²¹ V/m² where it is small.", "Where the asymmetry is near 1, Vzz's sign and axis say little."]}, "run_times": {"this_property": ["r²SCAN single point with electric field gradients, 2 runs (12 atoms, spin-polarised): 63 s (300 k-points) and 91 s (600 k-points) on 16 vCPUs (Intel Xeon).", "r²SCAN single point (12 atoms, 288 k-points, spin-polarised): 2.6 min on 16 vCPUs (Intel Xeon).", "Together these used 82 vCPU-minutes."]}}